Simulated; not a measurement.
{"formula": "Cu6Au5Ga", "space_group": "Cmmm", "property": "Mössbauer parameters", "of": {"nucleus": "197Au"}, "method": {"name": "r²SCAN", "program": "dft", "known_error": "Those of linear gold(I) were 11 to 38% too small, and those of square-planar gold(III) up to 1.9 mm/s off, most of all where the measured one is near zero."}, "notes": ["Spin–orbit coupling is left out, which can move the gradients at and beside Au. In our tests it moved some heavy elements' by next to nothing, and Bi's in Bi₂Se₃ by over half."], "caution": "Some of these results are doubtful; see the notes after them.", "values": {"sites": {"Au1": {"isomer_shift_mm_per_s": null, "quadrupole_splitting_mm_per_s": 0.78, "Vzz_1e21_V_per_m2": 7.39, "asymmetry": 0.06, "Vzz_axis": "along c"}, "Au2": {"isomer_shift_mm_per_s": null, "quadrupole_splitting_mm_per_s": 0.91, "Vzz_1e21_V_per_m2": 8.54, "asymmetry": 0.07, "Vzz_axis": "along c"}, "Au3": {"isomer_shift_mm_per_s": null, "quadrupole_splitting_mm_per_s": null}}}, "structure": {"cell": {"a": 3.984, "b": 11.936, "c": 7.24}, "sites": [["Cu", "4k", 0, 0, 0.2513], ["Cu", "8n", 0, 0.3357, 0.2538], ["Au", "2b", 0.5, 0, 0], ["Au", "4i", 0, 0.1674, 0], ["Au", "4j", 0, 0.1622, 0.5], ["Ga", "2c", 0.5, 0, 0.5]], "relaxed_in": "r²SCAN", "starting_structure": "a calculated one from the Alexandria database"}, "ground_state": {"method": "r²SCAN", "program": "dft", "energy_above_hull_meV_per_atom": 15, "magnetic_order": "none"}, "notes_on_the_results": {"notes": ["The parameters are for atoms at rest. Velocities are for the γ ray of 77.3 keV. The splitting has the sign of eQVzz, for the ground level's tabulated quadrupole moment Q of +547 mb (Stone, IAEA, INDC(NDS)-0833, 2021). A site's number counts its element's sites in the structure's order.", "At Au1 the isomer shift comes out as +1.52 mm/s.", "At Au1, a coarser mesh of k-points changes the quadrupole splitting by 0.06 mm/s.", "At Au2 the isomer shift comes out as +1.39 mm/s.", "At Au2, a coarser mesh of k-points changes the quadrupole splitting by 0.06 mm/s.", "At Au3 the isomer shift comes out as +2.15 mm/s.", "At Au3 the calculation gives a quadrupole splitting of −0.06 mm/s, from Vzz = −0.58 along c and η = 0.05 (a coarser mesh of k-points changes it by 0.09 mm/s), with Vzz in 10²¹ V/m². The mesh changes the quadrupole splitting by more than its size, so it isn't given as a value.", "By Löwdin's projections in the DFT code, Au1's d orbitals hold 9.75 electrons, and dxy + dx²−y² − (dxz + dyz)/2 − dz² is −0.01, with z along the axis of Vzz; Au2's d orbitals hold 9.75 electrons, and dxy + dx²−y² − (dxz + dyz)/2 − dz² is −0.01, with z along the axis of Vzz; Au3's d orbitals hold 9.71 electrons, and dxy + dx²−y² − (dxz + dyz)/2 − dz² is −0.03, with z along the axis of Vzz. These counts move charge from anions to cations, so they compare only between sites with like neighbours, and to about 0.03 electron. A positive imbalance makes Vzz more positive, but uneven p orbitals, which aren't counted, often outweigh it.", "The isomer shift is against a source in Pt, from the density at the nucleus by a straight line that is fitted to the measured shifts of 12 sites. It misses those by nearly a fifth of their range, so the shift isn't given as a value.", "The remaining notes are on the crystal's structure and ground state.", "The crystal's relaxation began in space group P2/m with 12 atoms in the primitive cell, and ended within 0.03 Å of the higher symmetry of space group Cmmm."]}, "run_times": {"this_property": ["r²SCAN single point with electric field gradients (12 atoms, 1,120 k-points): 90 s on 4 vCPUs (Intel Xeon).", "r²SCAN single point with electric field gradients on a coarser k-mesh as a check (12 atoms, 540 k-points): 74 s on 4 vCPUs (Intel Xeon).", "r²SCAN single point (12 atoms, 540 k-points): 19 s on 16 vCPUs (AMD EPYC).", "Together these used 16 vCPU-minutes."]}}